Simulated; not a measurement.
{"formula": "InTaO4", "space_group": "Cmmm", "property": "lattice thermal conductivity", "of": {"temperature_K": 300}, "method": {"name": "harmonic phonons by finite displacements in r²SCAN", "program": "Our DFT code for the forces and phonopy 4.13 for the interpolation, with our own scripts for the force constants and sums", "known_error": "In our tests of r²SCAN, 11 of 136 crystals with a measured structure had an imaginary mode, and in 7 crystals whose lowest mode was at 20i to 73i cm⁻¹, VASP's lay within 9 cm⁻¹ of it."}, "notes": ["Wavevectors q are in the reciprocal axes of the conventional cell.", "The values leave out spin–orbit coupling.", "The remaining notes are on the crystal's structure and ground state.", "In a wide-gap oxide of Ti, V, Nb, Ta, Mo or W, the gap in r²SCAN is typically 0 to 15% below the measured edge of absorption, by our tests."], "caution": "The crystal's structure or ground state is in some doubt; see the notes after the results.", "values": {"conductivity_W_per_m_K": null}, "structure": {"cell": {"a": 6.754, "b": 6.981, "c": 3.144}, "sites": [["In", "2a", 0, 0, 0], ["Ta", "2c", 0.5, 0, 0.5], ["O", "4h", 0.2104, 0, 0.5], ["O", "4i", 0, 0.3185, 0]], "relaxed_in": "r²SCAN", "starting_structure": "a calculated one from the Alexandria database"}, "ground_state": {"method": "r²SCAN", "program": "our DFT code", "energy_above_hull_meV_per_atom": 52, "magnetic_order": "none"}, "notes_on_the_results": {"notes": ["No conductivity was calculated, since the Boltzmann equation needs every phonon to be real.", "There are imaginary modes at 3 of the 8 wavevectors that were calculated. The lowest calculated mode is 12i cm⁻¹ at q = (0, 0, 1/2). It has 99% of its kinetic energy on Ta, and moves the atoms mostly along b. Ta moves furthest. So the crystal would probably distort at 0 K, unless zero-point motion prevents it. Heat can make such a structure stable, which harmonic phonons can't show. The interpolation between the waves goes down to 63i cm⁻¹, which may be its own error.", "The remaining notes are on the crystal's structure and ground state.", "The crystal lies 52 meV per atom above another structure of this formula, a measured one (COD 4329321) in space group P2/c."]}, "run_times": {"this_property": ["Our DFT code, r²SCAN single point, 32 runs: from 11 s (6 atoms, 256 k-points) to 50 s (12 atoms, 128 k-points) on 4 vCPUs, summing to 13 min.", "Our DFT code, r²SCAN single point, 12 runs (24 atoms, 64 k-points): 8 to 17 s each on 16 vCPUs (AMD EPYC), summing to 2.4 min.", "Our DFT code, r²SCAN DFPT permittivity and Born charges with their ground state (6 atoms, 128 k-points, further k-points of its own for the field's response): 22 s on 4 vCPUs (AMD EPYC).", "phonopy, phonon spectrum and thermal properties from given force constants (6 atoms): 2 s on 4 vCPUs (AMD EPYC).", "phonopy, phonon density of states from given force constants (6 atoms): 2 s on 4 vCPUs (AMD EPYC).", "Together these used 91 vCPU-minutes."]}}